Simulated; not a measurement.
{"formula": "Fe3Co", "space_group": "Cmcm", "property": "electric field gradients and quadrupole couplings", "method": {"name": "r²SCAN", "program": "dft", "known_error": "In our tests on 74 crystals, none a known magnet or with a U, 83 quadrupole couplings lay typically 10% from the measured ones, but small ones can be far off, and in four salts with nearly degenerate d orbitals Fe's Mössbauer splittings were mostly 1.6 to 3 times too large."}, "notes": ["The gradients are for atoms at rest. Vzz is the tensor's principal value of largest size. A coupling is the size of eQVzz/h, for the isotope's tabulated quadrupole moment Q (Stone, IAEA, INDC(NDS)-0833, 2021). A site's number counts its element's sites in the structure's order.", "The gradients are those of the magnetic state, whose order, uneven filling of the orbitals or slight distortion can give a site a gradient or an asymmetry that the structure's symmetry forbids. Where it makes a site's atoms differ, the largest is given. An NQR line leaves out the hyperfine field of that order, which would split it.", "The remaining notes are on the crystal's structure and ground state.", "r²SCAN puts the magnetic metals Cr, Fe and Co too low in energy beside many of their compounds, so one that has been made can seem unstable, most of all where that element is among its competing phases.", "r²SCAN can give a metal moments that are too large, or that the real one lacks, and can choose the wrong order."], "caution": "Some of these results are doubtful; see the notes after them.", "values": {"sites": {"Fe1": {"Vzz_1e21_V_per_m2": 0.36, "asymmetry": 0.15}, "Fe2": {"Vzz_1e21_V_per_m2": 1.32, "asymmetry": 0.9}, "Co": {"Vzz_1e21_V_per_m2": -0.43, "asymmetry": 0.2, "Vzz_axis": "along a", "isotope": "59Co", "quadrupole_coupling_size_MHz": 4.4, "highest_NQR_line_MHz": 0.938}}}, "structure": {"cell": {"a": 5.696, "b": 8.019, "c": 4.012}, "sites": [["Fe", "4c", 0, 0.1221, 0.25], ["Fe", "8g", 0.2477, 0.3746, 0.25], ["Co", "4c", 0, 0.6261, 0.25]], "relaxed_in": "r²SCAN", "starting_structure": "a calculated one from the Alexandria database"}, "ground_state": {"method": "r²SCAN", "program": "dft", "energy_above_hull_meV_per_atom": 6, "magnetic_order": "ferromagnetic"}, "notes_on_the_results": {"notes": ["By Löwdin's projections, Co's d orbitals hold 7.78 electrons, and dxy + dx²−y² − (dxz + dyz)/2 − dz² is 0.00, with z along the axis of Vzz. These counts move charge from anions to cations, so they compare only between sites with like neighbours, and to about 0.03 electron. A positive imbalance makes Vzz more positive, but uneven p orbitals, which aren't counted, often outweigh it.", "At Fe1 and Fe2, a coarser mesh of k-points may change the gradient by up to a quarter, or by 0.04 × 10²¹ V/m² where it is small.", "Where the asymmetry is near 1, Vzz's sign and axis say little."]}, "run_times": {"this_property": ["r²SCAN single point with electric field gradients, 2 runs (8 atoms, spin-polarised): 55 s (1,936 k-points) and 2.8 min (4,000 k-points) on 16 vCPUs (Intel Xeon).", "r²SCAN single point (8 atoms, 864 k-points, spin-polarised): 39 s on 16 vCPUs (AMD EPYC).", "Together these used 70 vCPU-minutes."]}}